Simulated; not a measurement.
{"formula": "Sr2Bi3", "space_group": "Pnna", "property": "Seebeck coefficient against doping and temperature", "of": {"carriers": "holes"}, "method": {"name": "Boltzmann equation at a constant relaxation time, on HSE06's bands with spin–orbit coupling, as our own script fitted them to its levels and r²SCAN's", "program": "The DFT code and BoltzTraP2 26.3.1", "known_error": "In our tests on five undoped semimetals at 300 K, it had the wrong sign in two, and missed the measured coefficients by 8 to 79 μV/K, while it gave another, Fe₂VAl, a false gap of about 1 eV. In later tests with the DFT code on ScAs and WSi₂, whose bands overlap by over 1 eV, it had the right signs, and missed their small coefficients by up to 7 μV/K. Our only test on a doped crystal whose bands overlap by over 0.1 eV in r²SCAN was Cu₃SbSe₄, which is really a semiconductor, and there it missed measured coefficients by up to 370 μV/K. Our checks add no k-points between the lines that a note describes, so a value can occasionally be off by several times what they show, above all where many bands cross near an edge, as in a supercell."}, "notes": ["Each mass is that of one parabolic band with as many holes and the same conductivity or Seebeck coefficient. Those are of the holes alone, and count the undoped crystal's own among them.", "The values without an axis are for grains of all orientations side by side.", "While one sign of carrier conducts, the coefficient depends on how the relaxation time changes with energy, and not on its length. The second set of values has scattering in proportion to the density of states, which in doped crystals missed measurements by more, nearly always falling short, and sometimes had the wrong sign. Among undoped semimetals it had the measured sign in CoSi, NbP, NbAs, TaAs and ScAs, but on r²SCAN's bands not in Fe₂VAl.", "Doping only moves the Fermi level in the static crystal's bands, which is crude at 10²¹ per cm³. Phonon drag and polarons are left out, and whether the crystal can be so doped or so heated isn't calculated."], "caution": "Some of these results are doubtful; see the notes after them.", "values": {"net_doping_per_cm3": [1e+18, 1e+19, 1e+20, 1e+21], "seebeck_coefficient_microvolt_per_K": {"300 K": [-7, -7, -7, -2], "600 K": [-11, -11, -11, -9], "900 K": [-15, -15, -15, -17]}, "seebeck_coefficient_with_scattering_by_density_of_states_microvolt_per_K": {"300 K": [-7, -7, -6, 1], "600 K": [-7, -7, -6, -9], "900 K": [-12, -12, -12, -20]}, "seebeck_coefficient_by_axis_microvolt_per_K": {"a": {"300 K": [-28, -28, -30, -15], "600 K": [-43, -43, -44, -29], "900 K": [-49, -49, -50, -40]}, "b": {"300 K": [-6, -6, -6, -1], "600 K": [-9, -9, -9, -6], "900 K": [-12, -12, -12, -14]}, "c": {"300 K": [-5, -5, -5, -2], "600 K": [-9, -9, -9, -9], "900 K": [-12, -12, -12, -17]}}, "conductivity_over_relaxation_time_1e18_per_ohm_m_s": {"300 K": [130, 130, 130, 120], "600 K": [130, 130, 130, 120], "900 K": [130, 130, 130, 120]}, "conductivity_over_relaxation_time_by_axis_1e18_per_ohm_m_s": {"a": {"300 K": [27, 27, 26, 15], "600 K": [27, 27, 26, 17], "900 K": [27, 27, 26, 19]}, "b": {"300 K": [190, 190, 190, 180], "600 K": [190, 190, 190, 180], "900 K": [190, 190, 190, 180]}, "c": {"300 K": [180, 180, 180, 170], "600 K": [180, 180, 180, 170], "900 K": [180, 180, 180, 170]}}, "undoped_seebeck_coefficient_microvolt_per_K": {"300 K": -7, "600 K": -11, "900 K": -15}, "undoped_seebeck_coefficient_with_scattering_by_density_of_states_microvolt_per_K": {"300 K": -7, "600 K": -7, "900 K": -12}, "undoped_seebeck_coefficient_by_axis_microvolt_per_K": {"a": {"300 K": -28, "600 K": -43, "900 K": -49}, "b": {"300 K": -6, "600 K": -9, "900 K": -12}, "c": {"300 K": -5, "600 K": -9, "900 K": -12}}, "undoped_conductivity_over_relaxation_time_1e18_per_ohm_m_s": {"300 K": 130, "600 K": 130, "900 K": 130}, "undoped_conductivity_over_relaxation_time_by_axis_1e18_per_ohm_m_s": {"a": {"300 K": 27, "600 K": 27, "900 K": 27}, "b": {"300 K": 190, "600 K": 190, "900 K": 190}, "c": {"300 K": 180, "600 K": 180, "900 K": 180}}, "undoped_carriers_of_each_sign_per_cm3": {"300 K": 9.5e+20, "600 K": 9.7e+20, "900 K": 1e+21}, "fermi_level_below_the_valence_band_top_eV": {"300 K": [0.53, 0.53, 0.54, 0.67], "600 K": [0.53, 0.53, 0.54, 0.67], "900 K": [0.53, 0.53, 0.54, 0.67]}, "conductivity_mass_in_electron_masses": {"300 K": [0.38, 0.38, 0.39, 0.5], "600 K": [0.39, 0.39, 0.4, 0.52], "900 K": [0.42, 0.42, 0.43, 0.56]}, "seebeck_mass_in_electron_masses": {"300 K": [0.31, 0.31, 0.31, 0.3], "600 K": [0.32, 0.32, 0.32, 0.24], "900 K": [0.32, 0.32, 0.31, 0.18]}, "overlap_of_these_bands_eV": 1.29}, "structure": {"cell": {"a": 15.586, "b": 6.802, "c": 6.612}, "sites": [["Sr", "4c", 0.25, 0, 0.06], ["Sr", "4d", 0.0005, 0.25, 0.25], ["Bi", "4d", 0.4278, 0.25, 0.25], ["Bi", "8e", 0.1547, 0.0623, 0.5787]], "relaxed_in": "r²SCAN+rVV10", "starting_structure": "a measured one from the Crystallography Open Database"}, "ground_state": {"method": "r²SCAN+rVV10", "program": "dft", "energy_above_hull_meV_per_atom": 0, "magnetic_order": "none"}, "notes_on_the_results": {"notes": ["The bands are r²SCAN's, corrected by a fit to HSE06's own levels at 47 k-points. Near the edges the fit misses a point that is left out of it by about 8 meV, on average.", "The bands have an overlap of 1.29 eV, against an overlap of 1.10 eV in r²SCAN with spin–orbit coupling. A narrow gap or an overlap can change much with the method, and these results with it.", "The sums count the calculated bands' states within 1.2 eV of the band edges, with BoltzTraP2's limit on the Fermi function's argument (fd._FD_XMAX) set to 60. For the second set, our script finds the mean squared velocity at each energy in bins of 0.005 meV, on up to eight randomly shifted k-meshes.", "BoltzTraP2 interpolated the bands from 1,528 k-points that symmetry leaves distinct, and misses further points in and around the overlap by about 4 meV. The crystal's lattice planes lie up to 15.6 Å apart, so each k-point near a band edge was put on a line of 16 across the zone, at right angles to those planes. As a check, the sums were repeated with lines of half as many, and with a Fourier series that is smoother from one line to the next, and on a coarser mesh of the interpolated bands, each time with other random shifts. That changes the given tables of Seebeck coefficients and conductivities by 4% or less, with a coefficient's size taken as at least 86 μV/K and at most 500.", "If the real crystal has a gap, even HSE06 may leave it too narrow or closed, since the structure was relaxed without one, which can move the bonds that set it.", "The undoped crystal's own electrons and holes change the coefficient by 10 μV/K or more up to 10²¹ per cm³ at 300 K, up to 10²¹ at 600 K and up to 10²¹ at 900 K, and the second set's often at heavier doping and lower temperature too. Those values, of which some even have their sign reversed, hang on the overlap, and on giving electrons and holes the same relaxation time.", "The undoped values hang on the overlap, and the coefficient above all on the assumption that electrons and holes have the same relaxation time.", "No doping that was calculated gives the coefficient the carriers' own sign, so they have no power factor.", "The remaining notes are on the crystal's structure and ground state.", "An estimate puts this formula's other structure higher. It rests on a stored DFT result in the DFT code's r²SCAN, shifted by a fit to the scale of the DFT code's r²SCAN+rVV10. Only the shift depends on a structure that a learned potential relaxed."]}, "run_times": {"this_property": ["r²SCAN single point (20 atoms, 18 k-points): 40 s on 4 vCPUs (Intel Xeon).", "r²SCAN single point (20 atoms, 144 k-points): 18 s on 16 vCPUs (AMD EPYC).", "r²SCAN single point with band energies (20 atoms, 72 k-points, bands at 94 k-points): 42 s on 16 vCPUs (AMD EPYC).", "r²SCAN+SOC single point with band energies, 16 runs (20 atoms, 80 k-points): from 49 s (bands at 7 k-points) to 2.4 min (bands at 56 k-points) on 16 vCPUs (AMD EPYC), summing to 28 min.", "Gaussian-process model of a hybrid's correction to the bands, 4 runs: 1 to 2 s each on 4 vCPUs (AMD EPYC), summing to 7 s.", "HSE06+SOC single point with band energies, 7 runs (20 atoms, 8 k-points, bands at 6 k-points, light settings): 2.2 to 2.5 min each on 32 vCPUs (AMD EPYC), summing to 17 min.", "r²SCAN+SOC single point with band energies, 16 runs (20 atoms, 80 k-points): from 2.4 min to 14 min (both of those: bands at 58 k-points) on 16 vCPUs (Intel Xeon), summing to 84 min.", "BoltzTraP2, band interpolation and Boltzmann transport, 4 runs (20 atoms, 20 bands): from 42 s (1,110 irreducible k-points) to 81 s (1,528 irreducible k-points) on 4 vCPUs (Intel Xeon), summing to 3.5 min.", "Together these used 39 vCPU-hours."]}}